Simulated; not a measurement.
{"formula": "LaGdO2Cl2", "space_group": "P4mm", "property": "effective masses", "method": {"name": "r²SCAN without spin–orbit coupling or phonons, as the bare bands' conductivity masses, averaged over each edge's carriers at 300 K", "program": "The DFT code and BoltzTraP2 26.3.1"}, "notes": ["A carrier's mass is the harmonic mean over directions.", "The distance to the next band is the least at one k-point, among the states within 0.1 eV of the edge.", "Spin–orbit coupling on its heavy atoms can change the masses markedly.", "The moments are held in their order, which a real crystal may have lost at 300 K. Another order, even of nearly the same energy, can halve or double a heavy mass.", "The remaining notes are on the crystal's structure and ground state.", "The gap in r²SCAN is typically 20 to 30% too narrow, by our tests.", "r²SCAN can choose the wrong magnetic order, or give one to a crystal that really has none."], "caution": "Some of these results are doubtful; see the notes after them.", "structure": {"cell": {"a": 4.029, "c": 6.857}, "sites": [["La", "1a", 0, 0, 0], ["Gd", "1b", 0.5, 0.5, 0.3443], ["O", "2c", 0.5, 0, 0.1828], ["Cl", "1a", 0, 0, 0.541], ["Cl", "1b", 0.5, 0.5, 0.8013]], "relaxed_in": "r²SCAN", "starting_structure": "a calculated one from the Materials Project"}, "values": {"electron_mass_mₑ": 42, "electron_masses_by_direction_mₑ": {"in the ab plane": 40, "along c": 47}, "electron_density_of_states_mass_mₑ": 15, "effective_density_of_conduction_states_at_300_K_per_cm3": 1.5e+21, "distance_to_the_next_conduction_band_of_its_spin_eV": 0.0, "hole_mass_mₑ": 2.3, "hole_masses_by_direction_mₑ": {"in the ab plane": 1.9, "along c": 4.4}, "hole_density_of_states_mass_mₑ": 8.3, "effective_density_of_valence_states_at_300_K_per_cm3": 6e+20, "distance_to_the_next_valence_band_of_its_spin_eV": 0.0}, "ground_state": {"method": "r²SCAN", "program": "dft", "energy_above_hull_meV_per_atom": 13, "magnetic_order": "antiferromagnetic"}, "notes_on_the_results": {"notes": ["Two bands of one spin meet at the valence top, to within 5 meV.", "The conduction bottom is probably gadolinium's empty 4f level, as it chiefly was in 161 of the 162 similar crystals with such heavy electrons whose edges we analysed. The electrons' masses then depend strongly on where that level falls, and in one repeat a second code's was nearly three times as heavy.", "The magnetic cell is twice as large as the crystal's primitive cell. That folds the bands, so the next band can be the same one, brought from another wavevector."], "on_the_method": {"known_error": "We have no test on magnets or on bands as narrow as its electrons', whose masses depend strongly on the functional, and whose real carriers often hop as small polarons."}}, "run_times": {"this_property": ["r²SCAN single point with band energies, 6 runs (12 atoms, 192 k-points, spin-polarised): from 17 s (bands at 36 k-points) to 81 s (bands at 320 k-points) on 16 vCPUs (Intel Xeon), summing to 4.4 min.", "r²SCAN single point with band energies (12 atoms, 192 k-points, bands at 1 k-point, spin-polarised): 29 s on 4 vCPUs (Intel Xeon).", "BoltzTraP2, band interpolation and Boltzmann transport (12 atoms, 28 bands, 542 irreducible k-points): 23 s on 4 vCPUs (AMD EPYC).", "Together these used 74 vCPU-minutes."]}}